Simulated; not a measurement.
{"formula": "BiGaTeCl4", "space_group": "I-4", "property": "core-level binding energy in X-ray photoemission", "of": {"line": "Bi 4f7/2"}, "method": {"name": "HSE06 without the valence electrons' spin–orbit coupling, with a core electron taken out of one atom in a supercell of 28 atoms, and the valence electrons relaxed (ΔSCF)", "program": "dft", "known_error": "In our tests without moments, this calculation in HSE06 put 15 measured lines of elements past Ti too low by 0.4 to 2.8 eV, so only differences between one element's crystals should be set against measurements."}, "notes": ["The hole leaves the supercell charged. The DFT code adds 0.52 eV for its periodic images, with the electrons' permittivity of 4.1 to 4.2 that it gives in r²SCAN.", "Counted from the valence band's top, an energy tells as much of that top as of the atom's charge, and a spectrum that is counted from the Fermi level would lie higher.", "The energies are the calculation's own, with no measured line to set their scale. In the supercell, the DFT code's search for a lower state of the electrons was off. Satellites, vibrations and surfaces are left out.", "The remaining notes are on the crystal's structure and ground state.", "Without spin–orbit coupling, the gap in r²SCAN+rVV10 of a compound of Pb, Bi or Po can be far wider than the real one, as it is in PbTe and Bi₂Te₃.", "With spin–orbit coupling a gap in r²SCAN+rVV10 is usually too narrow, so it needn't be nearer the real one than the gap without."], "caution": "The crystal's structure or ground state is in some doubt; see the notes after the results.", "structure": {"cell": {"a": 12.229, "c": 11.464}, "sites": [["Bi", "8g", 0.0579, 0.165, 0.1243], ["Ga", "8g", 0.0722, 0.3007, 0.4581], ["Te", "8g", 0.0553, 0.1582, 0.8611], ["Cl", "8g", 0.0483, 0.1348, 0.3869], ["Cl", "8g", 0.0805, 0.6307, 0.5168], ["Cl", "8g", 0.1111, 0.6488, 0.1877], ["Cl", "8g", 0.1862, 0.2949, 0.6054]], "relaxed_in": "r²SCAN+rVV10", "starting_structure": "a guess, made by putting other elements into another crystal's structure, and relaxing or resizing it with learned potentials"}, "values": {"binding_energy_from_the_valence_band_top_eV": 155.65, "counted_from": "the valence band's top"}, "ground_state": {"method": "r²SCAN+rVV10", "program": "dft", "energy_above_hull_meV_per_atom": 0, "magnetic_order": "none"}, "notes_on_the_results": {"notes": ["The same calculation in plain r²SCAN gives 157.14 eV. Part of that difference is the core's own, and alike in all of the element's crystals.", "The remaining notes are on the crystal's structure and ground state.", "The ground state's band edges weren't searched for again with spin–orbit coupling, so its gap with that may be too wide."]}, "run_times": {"this_property": ["HSE06 single point (28 atoms, 4 k-points): 49 s on 16 vCPUs (Intel Xeon).", "r²SCAN DFPT permittivity and Born charges with their ground state (28 atoms, 3×3×3 k-mesh, further k-points of its own for the field's response): 85 s on 16 vCPUs (Intel Xeon).", "pydefect, image-charge correction: 2 s on 4 vCPUs (AMD EPYC).", "HSE06 ΔSCF core-level binding energy from a ground state and a spin-polarised core-hole run (28 atoms, 4 k-points): 8.9 min on 16 vCPUs (Intel Xeon).", "r²SCAN+rVV10 single point (28 atoms, 4 k-points): 24 s on 4 vCPUs (Intel Xeon).", "r²SCAN single point (28 atoms, 4 k-points): 12 s on 4 vCPUs (Intel Xeon).", "r²SCAN ΔSCF core-level binding energy from a ground state and a spin-polarised core-hole run (28 atoms, 4 k-points): 46 s on 16 vCPUs (Intel Xeon).", "Together these used 3.2 vCPU-hours."]}}